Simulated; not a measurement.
{"formula": "Cr2Fe21B6", "space_group": "Fm-3m", "property": "magnetocrystalline anisotropy and orbital moments", "method": {"name": "r²SCAN with spin–orbit coupling, by second variation with a local stand-in for r²SCAN's exchange–correlation kernel in the spins' response", "program": "dft", "known_error": "We haven't tested its orbital moments against measurements."}, "notes": ["Orbital moments are means over a site's atoms, within atomic spheres, in second variation, and positive where parallel to the atom's spin.", "The finest k-mesh has 125 points, with 168 empty bands and a smearing of 0.1 eV.", "The remaining notes are on the crystal's structure and ground state.", "r²SCAN puts the magnetic metals Cr, Fe and Co too low in energy beside many of their compounds, so one that has been made can seem unstable, most of all where that element is among its competing phases.", "r²SCAN can give a metal moments that are too large, or that the real one lacks, and can choose the wrong order."], "values": {"anisotropy_constant_MJ_per_m3": null, "spin_magnetisation_T": 1.71, "orbital_moments_μB": {"spins along a": {"Cr": -0.026, "Fe1": 0.047, "Fe2": 0.056, "Fe3": 0.051}}}, "structure": {"cell": {"a": 10.67}, "sites": [["Cr", "8c", 0.25, 0.25, 0.25], ["Fe", "4a", 0, 0, 0], ["Fe", "32f", 0.3834, 0.3834, 0.3834], ["Fe", "48h", 0, 0.1714, 0.1714], ["B", "24e", 0.2741, 0, 0]], "relaxed_in": "r²SCAN", "starting_structure": "a calculated one from the Alexandria database"}, "ground_state": {"method": "r²SCAN", "program": "dft", "energy_above_hull_meV_per_atom": 39, "magnetic_order": "ferrimagnetic"}, "notes_on_the_results": {"notes": ["In the calculated order, spins are parallel out to 2.37 Å, and opposed in all of the Cr–Fe2 pairs at 2.47 Å and in none of the Fe2–Fe2 pairs at 2.49 Å. An element's sites are numbered as they come in the structure. The real crystal's pattern can be another.", "Spin–orbit coupling is added to the collinear state by second variation. In r²SCAN the spin moments within atomic spheres are Cr −3.01, Fe1 3.15, Fe2 2.32, Fe3 2.59, B −0.20 μB.", "The crystal and its order are cubic, so to second order in the coupling no direction is favoured. The fourth-order constant that is left isn't calculated. In a metal it is usually some hundredths of a MJ/m³, but can be much more where an atom has a large orbital moment."]}, "run_times": {"this_property": ["r²SCAN single point with force-theorem magnetic anisotropy (29 atoms, 5×5×5 k-mesh, spin-polarised): 1.8 min on 16 vCPUs (Intel Xeon)."]}}